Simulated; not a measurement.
{"formula": "Sc4Pd2Zn", "space_group": "R-3m", "property": "plasma frequency and Fermi velocity", "method": {"name": "r²SCAN", "program": "The DFT code and BoltzTraP2 26.3.1", "known_error": "In our tests on 28 metals, its plasma frequencies missed the measured ones by 13% in the median and were mostly too high, most of all in the magnets Fe and FeSn, at 1.7 and 2.6 times the measured."}, "notes": ["BoltzTraP2 interpolated the bands from 396 irreducible k-points. The sums over the Fermi surface are at 300 K, without spin–orbit coupling. The plasma frequency is Drude's, unscreened. All electrons are taken to have one mean free path λ, which isn't calculated. Correlations that make electrons heavier are left out."], "structure": {"cell": {"a": 4.644, "c": 22.355}, "sites": [["Sc", "6c", 0, 0, 0.1282], ["Sc", "6c", 0, 0, 0.3799], ["Pd", "6c", 0, 0, 0.2528], ["Zn", "3a", 0, 0, 0]], "relaxed_in": "r²SCAN", "starting_structure": "a calculated one from the Alexandria database"}, "values": {"plasma_frequency_eV": 3.01, "rms_fermi_velocity_1e5_m_per_s": 3.43, "resistivity_times_mean_free_path_1e-16_ohm_m2": 19.5, "lowest_plasma_frequency_eV": 2.91, "highest_plasma_frequency_eV": 3.18, "resistivity_times_mean_free_path_along_best_axis_1e-16_ohm_m2": 16.8, "resistivity_times_mean_free_path_along_worst_axis_1e-16_ohm_m2": 21.2}, "ground_state": {"method": "r²SCAN", "program": "dft", "energy_above_hull_meV_per_atom": 83, "magnetic_order": "none"}, "notes_on_the_results": {"notes": ["The plasma frequency is 2.91 eV in the ab plane and 3.18 along c, with a root mean square of 3.01. On their own k-mesh, these sums have 0.58 states per eV and atom at the Fermi level.", "The resistivity times λ is 21.2 × 10⁻¹⁶ Ω m² in the ab plane and 16.8 along c, with a harmonic mean of 19.5."]}, "run_times": {"this_property": ["r²SCAN single point with band energies, 2 runs (7 atoms, 392 k-points): 22 s (bands at 58 k-points) and 32 s (bands at 144 k-points) on 4 vCPUs (Intel Xeon).", "r²SCAN single point with band energies, 3 runs (7 atoms, 392 k-points): from 7 s (bands at 396 k-points) to 12 s (bands at 320 k-points) on 16 vCPUs (AMD EPYC), summing to 29 s.", "BoltzTraP2, band interpolation and Boltzmann transport, 3 runs (7 atoms, 6 bands): from 3 s (58 irreducible k-points) to 4 s (396 irreducible k-points) on 4 vCPUs (Intel Xeon), summing to 10 s.", "Together these used 12 vCPU-minutes."]}}